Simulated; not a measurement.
{"formula": "MgAg2Zn", "space_group": "Imm2", "property": "relaxed structure and formation energy", "method": {"name": "r²SCAN", "program": "dft", "known_error": "On alloys and other crystals with few anions or none in our tests, it missed measured formation enthalpies by 0.05 eV per atom and volumes by 1.5% on average. Its competing phases and elements may have used any of our builds. Put on one zero, their energies agreed within 0.13 meV per atom in nine of ten, but about one magnetic run in fifty ended in another state."}, "notes": ["The hull is built from a list of measured and predicted phases of these elements, in the same method. Most of those were relaxed by a learned potential and then loosely by DFT, which in a few left the potential's cell as it was.", "In our tests the cohesive energies of 22 transition metals missed by 0.4 eV per atom on average, and a compound carries its elements' errors in proportion.", "The states at the Fermi level are averaged over about 0.1 eV.", "A label such as Ag1 counts that element's sites, in the structure's order.", "The formation energy is relative to hcp Mg, fcc Ag and hcp Zn."], "values": {"formation_energy_eV_per_atom": -0.123, "energy_above_hull_meV_per_atom": 15, "cohesive_energy_eV_per_atom": 2.35, "band_gap_eV": 0.0, "states_at_fermi_level_per_eV_per_atom": 0.21, "unenhanced_sommerfeld_coefficient_mJ_per_K2_per_mol_of_atoms": 0.51, "density_g_per_cm3": 7.62, "volume_Å3_per_atom": 16.63, "magnetic_order": "none", "dimensions_of_bonding": 3, "is_polar": false, "nearest_neighbours_Å": {"Ag–Zn": 2.79, "Mg–Ag": 2.79}, "neighbours": {"Mg": "8 Ag (4 at 2.79, 2 at 2.90 and 2 at 2.92 Å) and 4 Zn (2 at 2.90 and 2 at 2.92 Å) [cuboctahedron]", "Ag1": "4 Mg at 2.79 Å, 4 Zn (2 at 2.88 and 2 at 2.94 Å) and 4 Ag (2 at 2.90 and 2 at 2.92 Å) [cuboctahedron]", "Ag2": "4 Zn at 2.79 Å, 4 Ag (2 at 2.90 and 2 at 2.92 Å) and 4 Mg (2 at 2.90 and 2 at 2.92 Å) [cuboctahedron]", "Zn": "8 Ag (4 at 2.79, 2 at 2.88 and 2 at 2.94 Å) and 4 Mg (2 at 2.90 and 2 at 2.92 Å) [cuboctahedron]"}, "shortest_distances_of_other_pairs_Å": {"Mg–Mg": 3.9, "Zn–Zn": 3.9}, "lowest_mixture_of_other_formulas": [{"formula": "MgAg3", "space_group": "Cmcm", "share_of_atoms": 0.509, "formation_energy_eV_per_atom": -0.13, "structure_is_by_analogy": true}, {"formula": "Mg2AgZn3", "space_group": "R-3m", "share_of_atoms": 0.368, "formation_energy_eV_per_atom": -0.176, "structure_is_from": "Alexandria"}, {"formula": "Ag6Zn7", "space_group": "R-3m", "share_of_atoms": 0.123, "formation_energy_eV_per_atom": -0.052, "structure_is_from": "Alexandria"}], "energy_above_that_mixture_meV_per_atom": 15}, "measured": ["Measured on MgZnAg2 (Fm-3m): volume 16.78 Å³/atom (diffraction)."], "structure": {"cell": {"a": 3.901, "b": 3.982, "c": 8.565}, "sites": [["Mg", "2a", 0, 0, 0], ["Ag", "2a", 0, 0, 0.498], ["Ag", "2b", 0, 0.5, 0.2489], ["Zn", "2b", 0, 0.5, 0.7507]], "relaxed_in": "r²SCAN", "before_relaxation": {"source": "a calculated one from the Alexandria database", "space_group": "Cm", "cell": {"a": 9.93, "b": 3.169, "c": 4.677, "beta": 109.86}, "sites": [["Mg", "2a", 0, 0, 0], ["Ag", "2a", 0.2464, 0, 0.8042], ["Ag", "2a", 0.4908, 0, 0.4885], ["Zn", "2a", 0.7527, 0, 0.3135]]}}, "notes_on_the_results": {"notes": ["DFT reaches this structure both by itself and after a learned potential has taken the relaxation's first steps. No distortion of lower symmetry was looked for, except any that an order of spins or orbitals brings, so the crystal may be unstable against one.", "The crystal's structure is within 0.1 Å of space group I-4m2.", "The crystal's relaxation began in space group Cm with 4 atoms in the primitive cell, and ended within 0.03 Å of the higher symmetry of space group Imm2.", "Another structure of this formula, a measured one (COD 1509668) in space group Fm-3m, lies 11 meV per atom below the crystal. That structure has a formation energy of −0.134 eV per atom and 16.6 Å³ per atom, and is listed with 4 atoms in its primitive cell. On its own mesh of k-points, that structure's gap is zero in r²SCAN.", "No lower state came from starting with parallel spins."]}, "run_times": {"relaxation_and_ground_state": ["The learned potential PET-MAD, first guess at the structure, which DFT may not use (4 atoms): 11 s on 4 vCPUs (AMD EPYC).", "r²SCAN single point, 5 runs (4 atoms): from 7 s (480 k-points, light settings) to 15 s (128 k-points, spin-polarised) on 4 vCPUs (Intel Xeon), summing to 62 s.", "r²SCAN relaxation, 4 runs (4 atoms): from 13 s (600 k-points, 4 steps) to 33 s (600 k-points, 6 steps) on 16 vCPUs (Intel Xeon), summing to 83 s.", "r²SCAN relaxation, 4 runs (4 atoms): from 8 s (243 k-points, 2 steps) to 16 s (600 k-points, 5 steps) on 4 vCPUs (Intel Xeon), summing to 51 s.", "r²SCAN single point with band energies (4 atoms, 720 k-points, bands at 503 k-points): 35 s on 4 vCPUs (Intel Xeon).", "Together these used 33 vCPU-minutes."]}}